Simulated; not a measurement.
{"material": "amorphous SiO₂/largely crystalline HfO₂ with an oxide layer of 50% Dy and 50% Zr, at 10.9×10¹⁴ cations/cm²", "family": "thinner and thicker dipole layers between amorphous silica and largely crystalline hafnia", "design": {"dopant": "Dy", "codopant": "Zr", "share": 50, "cations": 12}, "added_cations_1e14_per_cm2": {"Dy": 5.44, "Zr": 5.44}, "method": "Learned potentials made this structure. NEP89 quenched the two films, and PET-MAD relaxed them, and then, with every mass set to 25 u, melted the middle of the stack at 5000 K, held it at 3200 K for 4.5 ps, cooled it to 1400 K in 9 ps and then to 100 K, and relaxed it. r²SCAN in our DFT code at 500 eV (PAW, Γ point, dipole correction) then relaxed it for up to 12 steps, towards 0.12 eV/Å. Atoms tagged 0 stayed where the potentials put them, and those tagged 2 moved as one body. The undoped stacks' and crystalline oxides' values were calculated beforehand in our DFT code, with the same PAW files. A threshold shift is the vacuum step of a blank, which is the same stack with a layer of HfO₂, less this stack's. The learned potential is poor for open 4f shells, so it melted Y in place of Dy, and only the DFT relaxation tells the two apart. There Dy is trivalent, with its 4f electrons held in the core, so their levels are left out of the gap. The blank's layer has as many cations as this one. What HSE06 adds to the blank is taken from a blank with eight. No cell was tested for whether bonds still join the silica to the hafnia.", "check_against_measurements": "At this dose the method failed its check. With La, Al and Y, mean shifts from the blank were 0.37 V off, where predicting no shift gives 0.29, though the three came out in the measured order. From the stack with no layer, which wasn't the check's zero, they were 0.20 V off. The measured values were interpolated or scaled from other doses, and the other elements and quantities are unchecked at this one. Measured with Dy alone, in other stacks: about −0.25 V from a 1 nm cap, of which an unknown share reached the interface (Van Elshocht et al., Journal of Vacuum Science and Technology B 27, 209, 2009). No measured shift was compared for Zr.", "limits": "There is no silicon channel, gate metal or fixed charge, and the layer was put at the interface by hand. The potentials have no explicit long-range electrostatics. PET-MAD's energies favour large dipoles more than r²SCAN's do, so it probably exaggerates differences between layers. The slab's free faces can set its gap. The melt's height is fixed by an assumed volume for each oxide, which the added thickness mostly repeats.", "note": "This is one small glass. Its step scatters from glass to glass by 0.6 to 1.2 V, depending on the layer, so only the mean of many is a prediction. A state's shares are as our DFT code divides it among the atoms, and another division would give other shares.", "caution": "Some of these results are doubtful; see the notes after them.", "zero_of_the_shifts": "The blank only adds HfO₂ to HfO₂, which should shift nothing, yet its vacuum step lies 0.41 ± 0.05 V from that of the stack with no layer, for an unknown cause. So the zero of these shifts is unsure by about that much, and those from the blank were mostly more negative than the measured ones. This layer's mean shift is negative from the blank and positive from the stack with no layer, so the calculation doesn't show which way it moves a threshold.", "threshold_shift_of_all_cells_V": {"mean": -0.297, "standard_error": 0.068, "cells": 128, "mean_from_the_stack_with_no_layer": 0.113}, "r2SCAN": {"vacuum_step_hafnia_less_silica_eV": -1.605, "slab_gap_eV": 4.096, "highest_filled_state_shares": {"Si": 0.0, "O": 0.94, "Hf": 0.02, "Dy": 0.02, "Zr": 0.02}, "lowest_empty_state_shares": {"Si": 0.0, "O": 0.39, "Hf": 0.6, "Dy": 0.0, "Zr": 0.0}, "threshold_shift_V": 0.082, "largest_force_left_eV_per_angstrom": 0.949, "dopants": {"Dy": {"effective_coordination_number": 5.88, "oxygen_bond_angstrom": 2.317, "share_of_its_oxygens_on_Si": 0.31, "share_of_its_oxygens_on_Hf": 0.69}, "Zr": {"effective_coordination_number": 5.16, "oxygen_bond_angstrom": 2.059, "share_of_its_oxygens_on_Si": 0.28, "share_of_its_oxygens_on_Hf": 0.66}}, "Si_O_Si_bridges": 41, "oxygens_on_one_Si": 14, "O_O_bonds": 0}, "structure_from_the_learned_potentials": {"cell_angstrom": [10.5, 10.5, 30.0], "elements": "Si O O O O O O O O O Si Si O Si O O O O O Si O O Si Si Si O O Si O O O O O Si Si Si Si O O O Si O Si O O Si O Si O O O O O O O Si Si O O Si O Si Si O O Si O O O O O Si Hf Hf O Hf Hf O O O Hf O Hf O O O O O O O O O O O Hf Hf O O O O O O O O O O O Hf O O O Hf O Hf Hf O Hf O O Hf O Hf Hf O O Hf O O Hf O O Hf Hf O Hf O O O Hf O Hf O O Hf O O Dy O O O O O O Dy Zr O O Dy Zr Zr O O O O Zr Zr O O O O Zr Dy Dy O O Dy O", "tags": "010010000000111110100001100110100011110101010110101010110010011000011110111212122212222222211122112221121221121212111212122211122111212111121221111111111111111111111111111111111", "positions_angstrom": [[1.001, 0.464, 6.016], [0.773, 9.046, 9.845], [0.733, 9.462, 5.39], [10.414, 1.648, 5.675], [2.744, 8.566, 11.714], [9.079, 9.995, 8.354], [3.467, 5.588, 7.229], [7.79, 6.24, 5.028], [2.524, 7.428, 5.403], [0.857, 7.606, 7.341], [3.625, 1.691, 6.48], [9.263, 5.832, 5.611], [8.715, 0.968, 12.067], [3.138, 0.097, 16.437], [6.21, 1.884, 12.143], [8.113, 3.452, 12.679], [8.066, 6.842, 11.081], [1.061, 4.887, 7.578], [0.458, 2.038, 12.717], [0.24, 6.236, 7.971], [2.949, 3.075, 6.967], [9.174, 3.035, 7.708], [0.988, 7.881, 5.739], [9.016, 5.781, 10.331], [3.235, 4.504, 10.942], [4.939, 6.402, 5.08], [7.831, 2.153, 5.65], [10.37, 0.897, 11.76], [10.281, 6.43, 9.493], [4.55, 7.909, 7.16], [4.746, 1.596, 9.984], [6.599, 3.22, 7.708], [0.977, 0.293, 7.622], [2.572, 4.368, 7.841], [7.722, 2.28, 11.678], [0.106, 10.298, 8.956], [0.568, 5.638, 12.331], [7.528, 9.225, 10.266], [10.41, 6.859, 5.018], [4.053, 0.569, 15.185], [3.802, 6.824, 6.195], [7.8, 2.458, 10.047], [9.294, 2.764, 6.084], [8.125, 4.844, 9.373], [5.089, 1.95, 5.812], [7.459, 8.267, 11.568], [2.799, 4.123, 9.429], [7.906, 3.385, 8.685], [1.971, 4.813, 11.969], [3.947, 0.714, 7.713], [4.06, 0.578, 12.417], [9.305, 6.053, 7.235], [0.061, 0.968, 10.123], [6.349, 5.993, 7.19], [4.037, 5.861, 11.029], [4.678, 1.779, 11.582], [7.565, 9.588, 8.684], [6.233, 4.165, 5.253], [0.594, 7.24, 12.023], [6.339, 5.727, 5.584], [6.504, 0.295, 8.458], [4.928, 0.369, 8.936], [1.145, 8.686, 11.436], [2.498, 0.951, 5.568], [7.126, 8.416, 7.665], [6.422, 2.822, 6.121], [9.533, 4.225, 5.359], [9.878, 4.987, 11.454], [5.705, 7.062, 9.423], [3.891, 3.244, 11.779], [4.467, 9.494, 9.603], [5.906, 7.376, 7.895], [1.744, 2.967, 20.766], [8.887, 2.945, 20.861], [8.348, 1.217, 20.063], [8.778, 7.1, 24.553], [5.298, 8.123, 20.9], [1.774, 8.354, 22.968], [3.898, 0.666, 17.74], [1.777, 0.379, 23.163], [3.526, 9.766, 23.452], [5.276, 8.354, 22.97], [8.417, 2.708, 17.282], [0.03, 5.95, 24.976], [3.526, 3.143, 24.923], [8.777, 5.627, 23.167], [0.027, 8.39, 24.925], [5.275, 3.104, 22.967], [7.023, 3.142, 24.923], [7.026, 8.392, 24.928], [3.528, 0.703, 24.977], [0.118, 7.039, 20.911], [3.515, 6.965, 21.028], [9.963, 1.487, 18.028], [3.527, 4.515, 23.452], [0.027, 9.765, 23.455], [0.104, 1.757, 21.06], [7.011, 6.846, 21.111], [0.027, 3.142, 24.921], [7.026, 0.703, 24.982], [1.777, 3.105, 22.967], [6.428, 10.264, 14.506], [0.013, 4.264, 21.184], [3.527, 5.952, 24.979], [1.761, 9.608, 19.445], [8.776, 8.354, 22.97], [5.279, 0.379, 23.163], [0.018, 0.305, 19.632], [8.591, 3.968, 19.023], [5.276, 5.629, 23.164], [10.401, 6.789, 17.239], [7.026, 9.765, 23.457], [3.465, 4.307, 21.21], [1.778, 7.099, 24.55], [5.144, 2.987, 20.867], [7.013, 9.086, 17.665], [6.95, 0.051, 19.111], [8.776, 0.378, 23.168], [6.962, 1.306, 17.494], [5.277, 1.85, 24.55], [7.059, 9.429, 21.132], [8.776, 1.85, 24.552], [5.276, 7.1, 24.553], [7.025, 5.953, 24.977], [3.556, 9.503, 21.358], [3.532, 0.329, 19.706], [7.045, 3.979, 21.236], [0.027, 0.702, 24.977], [1.778, 1.852, 24.55], [9.108, 9.264, 19.073], [10.425, 9.536, 21.34], [1.818, 8.125, 20.82], [7.025, 4.516, 23.452], [1.776, 1.578, 19.179], [0.028, 4.516, 23.451], [10.077, 3.431, 16.389], [3.409, 1.815, 21.098], [1.822, 4.124, 18.982], [8.821, 8.119, 20.858], [1.779, 5.63, 23.16], [8.627, 7.84, 17.41], [3.523, 8.393, 24.922], [8.776, 3.104, 22.968], [5.531, 5.32, 16.033], [1.636, 0.695, 16.407], [5.846, 8.258, 12.062], [5.205, 8.052, 17.345], [2.124, 3.444, 15.763], [5.287, 6.809, 19.291], [6.941, 3.764, 16.304], [5.274, 4.234, 19.281], [2.778, 6.162, 14.777], [9.009, 8.89, 15.754], [2.004, 7.006, 16.611], [2.755, 4.377, 14.196], [2.019, 6.858, 18.974], [8.374, 1.594, 15.128], [9.701, 3.202, 14.066], [4.419, 7.826, 10.696], [8.362, 10.092, 14.361], [0.42, 9.916, 12.258], [4.707, 3.93, 14.788], [3.978, 5.87, 17.3], [0.444, 5.068, 13.839], [1.199, 2.46, 17.257], [3.566, 5.572, 19.446], [5.055, 9.376, 19.298], [8.666, 6.743, 19.292], [5.526, 7.122, 15.325], [8.266, 8.814, 12.826], [6.97, 5.562, 19.491], [5.998, 1.85, 15.384], [4.563, 9.486, 13.698], [5.539, 1.298, 19.949], [3.179, 8.923, 16.421], [0.08, 5.641, 19.203], [7.027, 6.321, 17.414]]}, "structure_after_r2SCAN": {"cell_angstrom": [10.5, 10.5, 30.0], "elements": "Si O O O O O O O O O Si Si O Si O O O O O Si O O Si Si Si O O Si O O O O O Si Si Si Si O O O Si O Si O O Si O Si O O O O O O O Si Si O O Si O Si Si O O Si O O O O O Si Hf Hf O Hf Hf O O O Hf O Hf O O O O O O O O O O O Hf Hf O O O O O O O O O O O Hf O O O Hf O Hf Hf O Hf O O Hf O Hf Hf O O Hf O O Hf O O Hf Hf O Hf O O O Hf O Hf O O Hf O O Dy O O O O O O Dy Zr O O Dy Zr Zr O O O O Zr Zr O O O O Zr Dy Dy O O Dy O", "tags": "010010000000111110100001100110100011110101010110101010110010011000011110111212122212222222211122112221121221121212111212122211122111212111121221111111111111111111111111111111111", "positions_angstrom": [[1.001, 0.464, 6.016], [0.777, 9.15, 9.85], [0.733, 9.462, 5.39], [10.414, 1.648, 5.675], [2.751, 8.653, 11.712], [9.079, 9.995, 8.354], [3.467, 5.588, 7.229], [7.79, 6.24, 5.028], [2.524, 7.428, 5.403], [0.857, 7.606, 7.341], [3.625, 1.691, 6.48], [9.263, 5.832, 5.611], [8.711, 1.096, 12.072], [2.406, -0.226, 15.869], [6.115, 1.888, 12.097], [7.946, 3.609, 12.435], [8.008, 6.871, 10.989], [1.061, 4.887, 7.578], [0.418, 2.302, 12.634], [0.24, 6.236, 7.971], [2.949, 3.075, 6.967], [9.174, 3.035, 7.708], [0.988, 7.881, 5.739], [8.997, 5.798, 10.349], [3.104, 4.543, 10.885], [4.939, 6.402, 5.08], [7.831, 2.153, 5.65], [10.37, 1.077, 11.735], [10.304, 6.383, 9.516], [4.55, 7.909, 7.16], [4.744, 1.669, 9.921], [6.599, 3.22, 7.708], [0.977, 0.293, 7.622], [2.572, 4.368, 7.841], [7.61, 2.316, 11.597], [0.085, 10.374, 8.951], [0.546, 5.848, 12.332], [7.489, 9.27, 10.256], [10.41, 6.859, 5.018], [3.577, 0.414, 14.908], [3.802, 6.824, 6.195], [7.735, 2.396, 9.979], [9.294, 2.764, 6.084], [8.159, 4.806, 9.414], [5.089, 1.95, 5.812], [7.406, 8.275, 11.52], [2.739, 4.063, 9.404], [7.906, 3.385, 8.685], [1.788, 4.841, 11.855], [3.947, 0.714, 7.713], [3.878, 0.639, 12.305], [9.305, 6.053, 7.235], [0.018, 1.077, 10.091], [6.349, 5.993, 7.19], [3.869, 5.912, 10.917], [4.586, 1.792, 11.516], [7.565, 9.588, 8.684], [6.233, 4.165, 5.253], [0.584, 7.427, 12.004], [6.339, 5.727, 5.584], [6.504, 0.295, 8.458], [4.94, 0.406, 8.922], [1.161, 8.866, 11.435], [2.498, 0.951, 5.568], [7.126, 8.416, 7.665], [6.422, 2.822, 6.121], [9.533, 4.225, 5.359], [9.789, 5.144, 11.611], [5.716, 7.038, 9.42], [3.743, 3.268, 11.717], [4.475, 9.533, 9.595], [5.906, 7.376, 7.895], [1.114, 2.825, 20.29], [8.24, 2.846, 20.376], [7.698, 1.112, 19.608], [8.107, 6.944, 24.056], [4.664, 7.91, 20.455], [1.104, 8.198, 22.472], [3.204, -0.227, 17.306], [1.107, 0.224, 22.667], [2.856, 9.61, 22.956], [4.606, 8.198, 22.474], [7.825, 2.735, 16.804], [-0.641, 5.794, 24.48], [2.856, 2.987, 24.427], [8.106, 5.472, 22.67], [-0.644, 8.234, 24.429], [4.605, 2.948, 22.47], [6.352, 2.986, 24.426], [6.356, 8.236, 24.431], [2.858, 0.547, 24.48], [-0.572, 6.875, 20.332], [2.805, 6.812, 20.512], [9.373, 1.452, 17.593], [2.856, 4.359, 22.956], [-0.644, 9.609, 22.958], [-0.523, 1.618, 20.543], [6.363, 6.677, 20.574], [-0.643, 2.986, 24.425], [6.355, 0.547, 24.485], [1.107, 2.949, 22.471], [6.143, 10.278, 14.163], [-0.628, 4.122, 20.695], [2.857, 5.796, 24.483], [1.07, 9.45, 18.991], [8.105, 8.198, 22.474], [4.608, 0.223, 22.666], [-0.632, 0.169, 19.143], [7.932, 3.921, 18.578], [4.605, 5.473, 22.667], [9.702, 6.701, 16.65], [6.356, 9.609, 22.96], [2.806, 4.177, 20.707], [1.108, 6.944, 24.054], [4.485, 2.874, 20.348], [6.291, 9.011, 17.165], [6.324, -0.06, 18.648], [8.105, 0.222, 22.671], [6.4, 1.256, 17.049], [4.607, 1.694, 24.054], [6.439, 9.286, 20.714], [8.106, 1.694, 24.056], [4.606, 6.944, 24.056], [6.355, 5.797, 24.48], [2.861, 9.334, 20.884], [2.909, 0.127, 19.305], [6.369, 3.825, 20.747], [-0.643, 0.547, 24.481], [1.107, 1.696, 24.054], [8.388, 9.188, 18.607], [9.748, 9.378, 20.85], [1.11, 7.952, 20.322], [6.355, 4.36, 22.955], [1.247, 1.406, 18.692], [-0.643, 4.36, 22.955], [9.563, 3.611, 16.169], [2.775, 1.672, 20.655], [1.163, 3.954, 18.487], [8.143, 7.981, 20.359], [1.109, 5.474, 22.664], [7.952, 7.797, 16.936], [2.852, 8.237, 24.426], [8.105, 2.948, 22.472], [4.836, 5.438, 15.435], [1.041, 0.642, 15.902], [5.802, 8.208, 11.983], [4.367, 8.098, 16.973], [1.548, 3.368, 15.417], [4.582, 6.693, 18.8], [6.386, 3.806, 15.926], [4.593, 4.114, 18.762], [2.966, 5.647, 14.294], [8.601, 9.117, 15.595], [1.35, 6.533, 15.795], [2.522, 3.847, 13.792], [1.339, 6.674, 18.35], [8.038, 1.793, 14.824], [9.469, 3.463, 13.885], [4.4, 7.84, 10.611], [8.081, 10.278, 14.15], [0.493, 10.133, 12.24], [4.329, 3.513, 14.474], [3.353, 5.843, 16.793], [0.388, 5.466, 13.898], [0.609, 2.37, 16.913], [2.873, 5.461, 18.912], [4.533, 9.239, 19.002], [7.982, 6.666, 18.725], [4.907, 7.364, 14.888], [8.254, 8.845, 12.73], [6.281, 5.455, 18.878], [5.514, 1.748, 15.021], [4.247, 9.301, 13.57], [4.838, 1.214, 19.344], [2.344, 8.634, 15.486], [-0.606, 5.509, 18.562], [6.246, 6.292, 16.895]]}, "notes_on_the_results": {"known_limit": "Where our DFT code holds a lanthanide's 4f shell in the core, it uses pslibrary's PAW files with an added f projector. That projector was set by agreement with VASP, so a repeat in VASP isn't wholly independent. "}, "run_times": ["melt and quench of 2 cells with the learned potential PET-MAD, 64 runs (177 atoms): 2,281 to 5,021 s each on 4 vCPUs (AMD EPYC, Intel Xeon).", "r²SCAN relaxation in our DFT code, 128 runs (177 atoms): 111 to 1,542 s each on 16 vCPUs (AMD EPYC, Intel Xeon).", "HSE06 single point in our DFT code, 4 runs (177 atoms): 526 to 774 s each on 16 vCPUs (AMD EPYC)."]}